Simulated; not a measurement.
{"formula": "Be2SeS", "space_group": "I-42d", "property": "point defect", "of": {"defect": "Li on Be's site"}, "method": {"name": "DD-RSH-CAM supercell at one k-point, with the atoms held where r²SCAN left them after a search in PBEsol, and corrected for its size", "program": "VASP 6.6.1, with our DFT code for the band gap and the permittivities, and pydefect 0.10.1 for the correction", "known_error": "Four deep acceptors' levels were 0.4 to 1.2 eV deeper than measured."}, "notes": ["Charges from +1 to −1 were calculated, in a supercell of 64 atoms whose images lie 10.0 Å apart. There, at one mean-value k-point, away from Γ, VASP relaxed nine defect structures with PBEsol, and then, with r²SCAN, the best at each charge that the defect held. A relaxation stops, often at its first step in the second functional, once it is predicted to gain under 4 meV more in the first or 8 meV in the second, and that gain is counted. One that runs out of steps may have up to 50 meV left. The size correction (after Kumagai and Oba) uses a static permittivity of 7.3.", "Only the nearest neighbours are listed, so longer bonds may be left out.", "The remaining notes are on the crystal's structure and ground state.", "The gap in r²SCAN is typically 20 to 30% too narrow, by our tests."], "values": {"host_band_gap_eV": 4.21, "stable_charges": [0, -1], "further_charges_may_be_stable": true, "transition_levels": [{"charges": "0/-1", "above_valence_band_eV": 0.63, "below_conduction_band_eV": 3.59}]}, "structure": {"cell": {"a": 5.015, "c": 10.022}, "sites": [["Be", "8d", 0.268, 0.25, 0.125], ["Se", "4a", 0, 0, 0], ["S", "4b", 0, 0, 0.5]], "relaxed_in": "r²SCAN", "starting_structure": "a calculated one from the Alexandria database"}, "ground_state": {"method": "r²SCAN", "program": "our DFT code", "energy_above_hull_meV_per_atom": 10, "magnetic_order": "none"}, "notes_on_the_results": {"notes": ["VASP then ran DD-RSH-CAM on two of the defect's structures and on the perfect cell, with the atoms held. Those are the states that were stable in r²SCAN or might become so, and the hybrid hasn't tested any other charge. The valence-band top is the perfect cell's highest level, moved by r²SCAN's step from its k-point to the true top, and the gap of 4.2 eV is DD-RSH-CAM's by our DFT code. DD-RSH-CAM's share of exact exchange falls from 100% at short range to 19% at long range, which is the inverse of the crystal's electronic permittivity, and is half way between at 0.4 Å.", "As the Fermi level rises through the gap, the defect's charge goes from 0 to −1. (0/−1) lies 0.63 eV above the valence-band top and 3.59 eV below the conduction-band bottom. No positive state was found to be stable in the gap (but no starting structure put a second hole into the first one's distortion).", "Counting from the valence-band top, the study from r²SCAN's energies, in HSE06's gap of 3.7 eV, has (0/−1) at 0.67 eV. That puts (0/−1) 3.02 eV below HSE06's conduction-band bottom. That study's energy at a charge of 0 isn't plain r²SCAN's, whose self-interaction tends to spread a carrier. The trapped hole's energy is taken from its orbital, as calculated in the same structure without that carrier.", "At a charge of −1, it has 2 S at 2.27 Å and 2 Se at 2.36 Å, where Be had 2 S at 2.12 Å and 2 Se at 2.22 Å. At a charge of 0, with one unpaired electron and 51% of the atoms' spin on one Se, it has 2 S at 2.22 Å and 2 Se at 2.34 to 2.73 Å, where Be had 2 S at 2.12 Å and 2 Se at 2.22 Å, and lies 0.3 Å off the site.", "With self-interaction taken out, the study in r²SCAN traps a hole 0.67 eV from the valence-band top, at a charge of 0. Methods can differ by half an eV or more on such a carrier, even on one structure."]}, "run_times": {"this_property": ["Our DFT code, r²SCAN DFPT permittivity and Born charges with their ground state (8 atoms, 75 k-points, further k-points of its own for the field's response): 14 s on 4 vCPUs (AMD EPYC).", "Our DFT code, RPA@r²SCAN dielectric matrix at one q-point with its ground state (8 atoms, 9 k-points, 1,131 empty bands, 150 eV screening cutoff): 23 s on 16 vCPUs (Intel Xeon).", "Our DFT code, DD-RSH-CAM single point (8 atoms, 75 k-points): 16 s on 16 vCPUs (Intel Xeon).", "Our DFT code, DD-RSH-CAM's screened stand-in single point with band energies (8 atoms, 75 k-points, bands at 1 k-point): 25 s on 16 vCPUs (Intel Xeon).", "Our DFT code, r²SCAN single point (8 atoms, 75 k-points): 5 s on 4 vCPUs (Intel Xeon).", "Our DFT code, HSE06 single point with band energies (8 atoms, 75 k-points, bands at 1 k-point): 10 s on 16 vCPUs (AMD EPYC).", "Our DFT code, r²SCAN single point with band energies (8 atoms, 147 k-points, bands at 4 k-points): 6 s on 4 vCPUs (Intel Xeon).", "Our DFT code, r²SCAN DFPT Γ-point phonons, permittivity and Born charges with their ground state (8 atoms, 75 k-points, further k-points of its own for the field's response): 25 s on 4 vCPUs (AMD EPYC).", "pydefect, finite-size charge corrections, 15 runs: 2 to 3 s each on 4 vCPUs, summing to 34 s.", "Its runs, timed or not, include those on the perfect crystal, and the semilocal search for the defect's structures."]}}